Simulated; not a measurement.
{"formula": "C10H16", "space_group": "P-42_1c", "property": "orbital make-up of the electronic states", "method": {"name": "r²SCAN+rVV10, with Löwdin's projections of the states", "program": "our DFT code", "known_error": "In our tests on 61 crystals, our DFT code and VASP agreed within 0.05 eV on a centre and 1 point on a share nine times in ten, but another choice of orbitals often changes a share by 10 to 60% of itself, and typically moves a centre by 0.1 eV, or by 0.3 for an early metal's d and 0.7 for a metal's p."}, "notes": ["Our DFT code projects the states on free atoms' orbitals, made orthogonal by Löwdin's method, and our own script averages over energy, so counts and shares are approximate.", "A shell's centre is the mean energy of the middle 80% of its filled states, over all its element's atoms, and its marks are the means around their 10% and 90% points. Its count includes its share of the bonds, so a formally empty shell has one too.", "Energies are from the valence-band top, and states are counted down to −12 eV, or −17 for C 2p. A shell may have gaps between its marks, so its centre is a mean and needn't be a level. Weight in a distant band can pull a mark far out, and the centre too.", "The shares of the highest filled and the lowest empty state are means over any states that are degenerate with them. Those within 0.3 eV can differ, since a flatter band nearby can outweigh that state.", "The rest of the states lies in shells that aren't named, such as most elements' outer s, or in no orbital, as between the atoms.", "The remaining notes are on the crystal's structure and ground state.", "In a crystal of molecules, the gap in r²SCAN+rVV10 was typically 35 to 45% narrower than by G₀W₀ in our tests."], "values": {"filled_shells": {"C 2p": {"electrons_per_atom": 3.2, "centre_eV": -3.7, "lower_mark_eV": -9.7, "upper_mark_eV": -0.6}, "H 1s": {"electrons_per_atom": 0.8, "centre_eV": -3.97, "lower_mark_eV": -9.3, "upper_mark_eV": -0.5}}, "shares_within_0.3_eV_of_the_valence_band_top_percent": {"C 2p": 70, "H 1s": 29, "the rest": 1}, "shares_within_0.3_eV_of_the_conduction_band_bottom_percent": {"H 1s": 52, "C 2p": 13, "the rest": 35}, "shares_of_the_highest_filled_state_percent": {"C 2p": 72, "H 1s": 28}, "shares_of_the_lowest_empty_state_percent": {"H 1s": 53, "C 2p": 12, "the rest": 35}}, "structure": {"cell": {"a": 6.528, "c": 8.593}, "sites": [["C", "4c", 0, 0, 0.2059], ["C", "8e", 0.0326, 0.1891, 0.1032], ["C", "8e", 0.1557, 0.7782, 0.9992], ["H", "8e", 0.023, 0.133, 0.7183], ["H", "8e", 0.0554, 0.3246, 0.1767], ["H", "8e", 0.1334, 0.6422, 0.926], ["H", "8e", 0.2084, 0.2501, 0.4292]], "relaxed_in": "r²SCAN+rVV10", "starting_structure": "a measured one from the Crystallography Open Database"}, "ground_state": {"method": "r²SCAN+rVV10", "program": "our DFT code", "energy_above_hull_meV_per_atom": 47, "magnetic_order": "none"}, "run_times": {"this_property": ["Our DFT code, r²SCAN+rVV10 single point with density of states (52 atoms, 48 k-points, 567-point k-mesh for the density of states): 35 s on 16 vCPUs (AMD EPYC)."]}}